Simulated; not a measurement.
{"formula": "Na3FeSiO4(CO3)", "space_group": "P2_1/m", "property": "Bader charges", "method": {"name": "r²SCAN+U (U = 2.5 eV on Fe), with Bader's analysis of the density", "program": "our DFT code", "known_error": "In our tests on over 100 crystals, our DFT code's and VASP's mean charges of an element differed by 0.01 e in the median, and by about 0.3 e at most, in perchlorates, where our DFT code's match a calculation with all the electrons."}, "notes": ["Sites are numbered by element in the order of the structure's list, and are given only where an element's atoms differ by 0.05 e or more.", "A Bader charge is not an oxidation state: in a salt it's usually smaller, and in an alloy it also counts how the atoms share the space.", "Our own script averages the atoms' charges, and gives any maximum of the density on a bond between two like atoms of a non-metal or metalloid to those atoms.", "The remaining notes are on the crystal's structure and ground state.", "In our tests on oxides, the gap in r²SCAN with a U missed measured ones by 0.5 eV on average, and was about as often too wide as too narrow.", "r²SCAN+U can choose the wrong magnetic order, or give one to a crystal that really has none."], "values": {"mean_charges_e": {"Na": 0.89, "Fe": 1.96, "Si": 3.31, "C": 2.34, "O": -1.47}, "charges_of_unlike_sites_e": {"O1": -1.55, "O2": -1.33, "O3": -1.54, "O4": -1.37, "O5": -1.33, "O6": -1.57}, "mean_basin_volumes_Å3": {"Na": 8.4, "Fe": 8.2, "Si": 2.8, "C": 3.4, "O": 15.8}}, "structure": {"cell": {"a": 5.149, "b": 6.526, "c": 8.92, "beta": 90.38}, "sites": [["Na", "2e", 0.2343, 0.25, 0.0871], ["Na", "4f", 0.2566, 0.5067, 0.7359], ["Fe", "2e", 0.7896, 0.25, 0.6438], ["Si", "2e", 0.2946, 0.25, 0.4187], ["C", "2e", 0.7306, 0.25, 0.9388], ["O", "2e", 0.1443, 0.25, 0.5779], ["O", "2e", 0.5298, 0.25, 0.8515], ["O", "2e", 0.6082, 0.25, 0.4546], ["O", "2e", 0.7055, 0.25, 0.0814], ["O", "2e", 0.9575, 0.25, 0.8785], ["O", "4f", 0.2259, 0.0507, 0.3155]], "relaxed_in": "r²SCAN+U (U = 2.5 eV on Fe)", "starting_structure": "a calculated one from the Materials Project"}, "ground_state": {"method": "r²SCAN+U", "program": "our DFT code", "energy_above_hull_meV_per_atom": 0, "magnetic_order": "antiferromagnetic"}, "run_times": {"this_property": ["Our DFT code, r²SCAN+U single point with Bader charges (52 atoms, 60 k-points, spin-polarised): 49 s on 16 vCPUs (AMD EPYC)."]}}